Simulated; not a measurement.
{"material": "amorphous Si₃₇Ta₃₄Hf₂₉ oxide", "nominal_atomic_percent": {"Hf": 9.15, "O": 68.45, "Si": 11.67, "Ta": 10.73}, "how_its_cells_were_made": "The learned potential PET-MAD-S 1.6 cooled 6 melts of about 100 atoms (starting temperature 4200 to 4500 K) at 93 to 99 K/ps, with its pressure corrected to DFT's, to 45% of their starting temperature, and then to 300 K in a few ps. VASP, in r²SCAN+rVV10 without spin, then relaxed each glass's atoms and volume at 0 K. Springs kept the hot anions from pairing. So fast a quench leaves more disorder than a real glass has, and the composition may really crystallise or unmix.", "cell": "Number 3 of 6. One cell's values scatter about the glass's.", "atoms_in_the_cell": {"Hf": 9, "O": 67, "Si": 12, "Ta": 10}, "structure": {"method": "A learned potential's quench, last relaxed in r²SCAN+rVV10 by our DFT code.", "cubic_cell_side_angstrom": 11.195, "positions_angstrom": {"Hf": [[0.57, 7.13, 4.85], [7.75, 5.67, 1.61], [5.41, 2.72, 10.77], [6.46, 6.17, 7.84], [4.98, 6.27, 0.16], [8.64, 2.48, 1.76], [5.7, 10.01, 5.29], [4.28, 0.34, 2.3], [10.52, 8.13, 1.52]], "O": [[9.05, 1.03, 9.75], [2.04, 5.28, 9.31], [3.2, 5.6, 1.02], [9.36, 6.49, 0.64], [9.77, 3.56, 2.97], [9.73, 6.97, 5.59], [5.04, 5.43, 4.14], [0.66, 6.64, 7.16], [2.67, 1.68, 5.71], [10.19, 1.87, 0.76], [5.67, 6.53, 9.54], [0.37, 9.89, 1.73], [3.16, 4.68, 7.22], [6.9, 10.72, 9.58], [2.03, 2.59, 8.18], [8.37, 0.81, 2.82], [3.35, 7.56, 10.64], [8.52, 2.26, 7.42], [6.38, 0.51, 6.72], [2.14, 0.52, 3.11], [1.76, 9.57, 9.79], [10.24, 6.17, 9.16], [4.31, 9.89, 9.59], [0.5, 5.16, 4.82], [5.86, 4.49, 0.44], [8.89, 9.18, 6.68], [4.48, 2.4, 3.12], [10.67, 2.51, 6.12], [6.35, 6.99, 1.29], [6.57, 4.23, 7.83], [4.83, 6.56, 6.63], [0.96, 2.65, 3.92], [4.0, 3.62, 9.65], [8.96, 0.5, 5.6], [3.13, 9.95, 1.77], [2.54, 6.97, 5.33], [7.07, 3.75, 2.69], [10.43, 0.35, 7.68], [0.61, 0.31, 5.16], [10.42, 3.29, 9.73], [0.4, 0.78, 10.06], [7.54, 9.94, 4.43], [1.52, 9.34, 3.97], [10.11, 9.74, 4.35], [4.07, 0.99, 7.84], [5.34, 9.47, 7.2], [4.41, 1.45, 0.61], [0.73, 7.54, 0.16], [0.47, 4.87, 0.35], [6.14, 2.93, 5.46], [8.56, 4.16, 0.37], [7.18, 1.67, 0.24], [8.73, 8.7, 2.23], [6.08, 1.84, 8.99], [0.4, 8.88, 6.21], [8.99, 4.5, 5.37], [5.34, 8.16, 4.56], [4.55, 11.1, 4.28], [3.03, 8.0, 8.15], [8.25, 7.02, 7.96], [0.08, 7.18, 2.97], [10.53, 8.99, 8.79], [7.05, 6.35, 5.62], [5.97, 10.45, 2.02], [1.79, 11.15, 7.58], [8.34, 6.18, 3.4], [8.38, 10.55, 0.47]], "Si": [[1.73, 10.16, 2.52], [2.81, 3.96, 8.64], [8.54, 5.99, 4.97], [0.39, 9.94, 5.0], [2.61, 1.34, 7.3], [1.66, 1.35, 4.47], [8.87, 10.09, 5.37], [9.7, 1.38, 6.72], [7.82, 0.41, 10.57], [10.35, 1.79, 10.37], [3.14, 8.78, 9.58], [5.46, 6.68, 5.12]], "Ta": [[0.48, 10.58, 8.8], [1.86, 6.11, 11.08], [6.71, 2.4, 7.27], [2.56, 6.51, 7.1], [9.97, 7.65, 7.58], [5.6, 3.62, 3.83], [7.79, 10.31, 2.27], [10.06, 5.01, 10.58], [5.42, 10.9, 8.39], [10.65, 3.68, 4.6]]}}, "density": {"method": "The volume that VASP's r²SCAN+rVV10 gave after the learned potential's quench.", "known_error": "It was 4% from the measured density (root mean square) in 45 oxide glasses and dense films.", "g_per_cm3": 5.71}, "thermal_conductivity": {"method": "Calculated by the harmonic theory of Allen and Feldman, in r²SCAN+rVV10 without spin, by our plane-wave PAW DFT code. That relaxed the cell's atoms again at its volume, to 0.003 eV/Å, and found its force constants by perturbation theory, at 500 eV and Γ. They were interpolated to 4×4×4 wavevectors, with the long-ranged forces of the Born charges. A mode's diffusivity sums its couplings to the others by the heat flux, and we gave that sum's delta function a Gaussian's standard deviation of 1.3 meV, which is four spacings of the lower half of the modes. The modes have Bose–Einstein statistics, and the structure is frozen at every temperature. Anharmonicity, the long free paths of sound waves, any electrons' heat and a film's interfaces are left out.", "known_error": "It usually reads low, and it failed its check on films. For about 55 bulk oxide glasses at room temperature, it gave a median 0.8 of the measured value, and 0.65 to 1.1 for eight in ten. About a quarter of those were measured as diffusivities, which we multiplied by our own heat capacities. For 19 oxide and nitride films the median was 0.8 too, but that range was 0.5 to 1.6, and it predicted the changes between one laboratory's films no better than assuming none. In–Zn and In–Ga–Zn oxides read 0.45 to 0.75, and no oxide of Hf or Zr could be checked. Other temperatures are nearly unchecked, and the cold values can be much lower still, as Si₃N₄'s was at 100 K.", "at_300_k_w_per_m_k": 0.542, "along_x_y_and_z_at_300_k_w_per_m_k": [0.557, 0.56, 0.508], "by_temperature_w_per_m_k": {"100 K": 0.295, "150 K": 0.386, "200 K": 0.452, "250 K": 0.502, "300 K": 0.542, "400 K": 0.597, "500 K": 0.633, "600 K": 0.656}}, "dielectric_response": {"method": "Perturbation theory in r²SCAN+rVV10 by our DFT code, on a shifted 2×2×2 mesh, with the ions' part from the harmonic modes at Γ. One soft mode can dominate that part in a cell.", "known_error": "These weren't themselves checked against measurements. In 356 oxide cells both constants were a median 2% above those of a method in VASP, whose static constant erred by about 25% against measured oxides. That one was 1.6 to 1.8 times too high for five of nine films with much La or Zr, and only 0.4 to 0.6 of the four highest measured constants, those of Nb₂O₅, SrTa₂O₆, LaLuO₃ and a bismuth borate.", "electronic_dielectric_constant": 3.26, "static_dielectric_constant": 9.34, "mean_born_charges_e": {"Hf": 4.79, "O": -2.08, "Si": 3.58, "Ta": 5.3}}, "run_times": ["r²SCAN+rVV10 relaxation, perturbation theory with a field and Allen–Feldman sums in our DFT code (98 atoms): 629 s on 16 vCPUs (AMD EPYC)."]}